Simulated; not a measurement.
{"formula": "EuH2", "space_group": "Pnma", "property": "magnetic ordering temperature, exchange couplings and magnons", "method": {"name": "r²SCAN+U (U = 5.4 eV on Eu) linear response, with a classical Monte Carlo", "program": "The DFT code and UppASD 6.0.2", "known_error": "It gave 0.5 to 2.9 times the measured one, and came within a quarter for none."}, "notes": ["These values belong to the calculated collinear order, which may well not be the real one, and another order would have others.", "The spins are turned slightly, with all the electrons free to relax, and the energy is mapped on E = −Σ J e·e over pairs of unit vectors, so a positive J favours parallel spins.", "The model leaves out anisotropy, which can hold a collinear order against a small gain.", "The Curie–Weiss temperature is much rougher than an ordering temperature, and can have the wrong sign where couplings compete.", "A coupling's neighbours are the number of such pairs that an atom of its first site has, on average.", "With the same couplings, quantum spins S would have mean-field and Curie–Weiss temperatures (S + 1)/S times as large as these classical ones.", "The model leaves out the spins' dipolar energy, which matters where they order at a few kelvin.", "With a U the couplings and magnons may still be too strong. Classical spins order too low, which can hide that in the temperature.", "The remaining notes are on the crystal's structure and ground state.", "r²SCAN can make the volume of a compound of divalent Eu 5% too small.", "r²SCAN puts europium's filled 4f states too high, so the real gap may be much wider than r²SCAN's.", "r²SCAN can choose the wrong magnetic order, or give one to a crystal that really has none."], "caution": "Some of these results are doubtful; see the notes after them.", "values": {"curie_temperature_K": null, "mean_field_temperature_K": null, "curie_weiss_temperature_K": 20, "model_keeps_the_order": false, "magnon_bandwidth_meV": null, "mean_spins_with_what_they_induce_μB": {"Eu": 7.0}, "chief_couplings": [{"pair": "Eu–Eu", "distance_Å": 3.6, "neighbours": 2, "J_meV": 2.6}, {"pair": "Eu–Eu", "distance_Å": 3.71, "neighbours": 2, "J_meV": 1.22}, {"pair": "Eu–Eu", "distance_Å": 3.85, "neighbours": 2, "J_meV": -0.57}, {"pair": "Eu–Eu", "distance_Å": 4.0, "neighbours": 2, "J_meV": 0.58}, {"pair": "Eu–Eu", "distance_Å": 4.0, "neighbours": 4, "J_meV": -0.38}, {"pair": "Eu–Eu", "distance_Å": 5.17, "neighbours": 4, "J_meV": -0.59}, {"pair": "Eu–Eu", "distance_Å": 6.0, "neighbours": 2, "J_meV": 0.39}]}, "measured": ["The measured magnetic order is ferromagnetic, at low temperature (quoted by Wikipedia).", "The measured Curie temperature is 16.2 K (quoted by Stadnik and Moyer, Journal of the Less-Common Metals, 1984).", "A real order can be non-collinear, or repeat over a longer distance than any of the few arrangements that are calculated.", "Measured: Curie-Weiss temperature 25 K (polycrystal, inverse susceptibility)."], "structure": {"cell": {"a": 6.109, "b": 3.709, "c": 7.076}, "sites": [["Eu", "4c", 0.2418, 0.25, 0.115], ["H", "4c", 0.3568, 0.25, 0.4309], ["H", "4c", 0.4687, 0.25, 0.82]], "relaxed_in": "r²SCAN", "starting_structure": "a measured one, of the deuterated compound, from the Crystallography Open Database"}, "ground_state": {"method": "r²SCAN", "program": "dft", "energy_above_hull_meV_per_atom": 0, "magnetic_order": "ferromagnetic"}, "notes_on_the_results": {"notes": ["Europium's couplings are weak, so they can be sensitive to the PAW data, to the U, and to the orbitals on which that acts, which here are orthogonalised pseudo-atomic ones.", "In this calculation it is an insulator.", "All of one atom's couplings add up to: Eu +5.17 meV. The model fades them out between 7 and 14 Å, and each sum is of the faded ones, though the chief couplings are given whole.", "Cooled in UppASD, the model ends in a spiral with a period of about 4.8 Å, 1.3 meV per spin below this order. That gain is 33.4% of the cooled state's energy. In that state the Eu–Eu pairs at 3.71 Å that are parallel in this order have a mean cosine of +0.17, and the Eu–Eu pairs at 4.00 Å that are parallel in this order have a mean cosine of −0.77.", "In a classical Monte Carlo (UppASD) the cooled state orders at 16 K, against 30 K in mean field. Since that state isn't the collinear order that was calculated, neither of its temperatures is given as a value. Couplings from small turns may not hold so far from the calculated order, so they suggest only that turning some spins would lower it.", "The response is on a k-mesh of 108 points, with a smearing of 0.05 eV.", "The remaining notes are on the crystal's structure and ground state.", "Its volume ends 6% smaller than in the measured structure from which it began, which is beyond the usual error.", "Learned potentials relaxed some other structures of this formula and put them higher, and DFT didn't calculate them, so one may still be lower."]}, "run_times": {"this_property": ["r²SCAN+U single point (12 atoms, 90 k-points, spin-polarised, light settings): 12 s on 4 vCPUs (AMD EPYC).", "r²SCAN+U single point with exchange couplings (12 atoms, 108 k-points, spin-polarised): 5.8 min on 4 vCPUs (Intel Xeon).", "UppASD, classical Heisenberg Monte Carlo temperature scan with the model's ground state (4 spins and 564 couplings per cell, supercells of some thousands of spins): 2.3 min on 2 vCPUs (AMD EPYC).", "Together these used 29 vCPU-minutes."]}}